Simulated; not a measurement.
{"formula": "Dy2O3", "space_group": "P-3m1", "property": "pair of antisites", "of": {"defect": "Dy and O on each other's sites", "charge": 0}, "method": {"name": "r²SCAN supercell, relaxed in a fixed cell", "program": "our DFT code", "known_error": "It wasn't checked against measurement; in our tests larger cells changed it by up to 0.52 eV, and may change it by more where the two atoms aren't neighbours or leave their sites."}, "notes": ["Only the neutral defect was calculated, though in a crystal with a gap a charged one may cost less.", "An element's sites are numbered in the order in which the structure lists them.", "The remaining notes are on the crystal's structure and ground state.", "Dy is calculated as trivalent, with its 4f electrons held in the core, so their moment and levels are left out. Its PAW file is pslibrary's, regenerated with an added f projector that was set by agreement with VASP.", "The gap in r²SCAN is usually too narrow, but the 4f levels that are left out, above all Pr's and Tb's, can really lie inside a wide gap, and make the real one narrower still."], "caution": "The crystal's structure or ground state is in some doubt; see the notes after the results.", "values": {"energy_to_exchange_two_nearby_atoms_eV": null}, "structure": {"cell": {"a": 3.656, "c": 5.808}, "sites": [["Dy", "2d", "1/3", "2/3", 0.2491], ["O", "1a", 0, 0, 0], ["O", "2d", "1/3", "2/3", 0.6459]], "relaxed_in": "r²SCAN", "starting_structure": "a calculated one from the Open Quantum Materials Database"}, "ground_state": {"method": "r²SCAN", "program": "our DFT code", "energy_above_hull_meV_per_atom": 44, "magnetic_order_without_4f_moments": "none"}, "notes_on_the_results": {"notes": ["Its energy isn't settled. Of the 29 atoms over 5.1 Å away, it moves 3 by more than the 0.5 Å that is allowed. The largest such move is O's 1.12 Å, so the supercell may be too small for it, or the crystal unstable. In a supercell of 90 atoms that repeats every 11.0 Å, the calculation gave 11.98 eV for the exchange of Dy–O1 (4.46 Å). A lone swap's energy in this crystal may be very different, so nothing here counts as a value. A learned potential (PET-OMat) gave DFT its first guess. Dy–O2 (2.20 Å), Dy–O1 (2.56 Å), Dy–O2 (2.30 Å), Dy–O2 (3.50 Å) and Dy–O1 (4.84 Å) don't count, since on relaxing one of the two atoms goes back to its own site, or to another site of its element, or a like atom takes the site that it left. But the exchange of Dy–O2 (2.20 Å) then leaves another defect, with an atom of O 1.8 Å from the nearest O site. That takes only about 3.5 eV, on the relaxation's k-points and with no further check, so the crystal may disorder more easily than its swap suggests.", "The remaining notes are on the crystal's structure and ground state.", "The crystal lies 44 meV per atom above another structure of this formula, one from the Materials Project in space group Ia-3."]}, "run_times": {"this_property": ["The learned potential PET-OMat, relaxations of a supercell with an antisite pair, 2 runs (90 atoms, 3 defect positions): 51 s to 1.8 min each on 16 vCPUs.", "Our DFT code, r²SCAN relaxation in a fixed cell, 7 runs (90 atoms, 9 k-points): from 65 s (9 steps) to 2.4 min (25 steps) on 16 vCPUs (AMD EPYC), summing to 12 min.", "Our DFT code, r²SCAN single point, 13 runs (90 atoms): from 36 s to 76 s (both of those: 9 k-points, spin-polarised) on 16 vCPUs (AMD EPYC), summing to 11 min.", "Our DFT code, r²SCAN single point, 2 runs (5 atoms): 10 s (162 k-points) and 13 s (324 k-points) on 4 vCPUs (AMD EPYC).", "Together these used 6.8 vCPU-hours.", "Its runs, timed or not, include those on the perfect crystal."]}}